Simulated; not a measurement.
{"fragment": "I", "formula": "I", "covered_by": "Br*, 12 in the cell, or 8.8 a nm²", "face": "C54-TiSi₂(111)", "about": "Part of a network of reactions for the thermal atomic layer deposition of TiSi2 on itself. The slab was cut from the crystal at rev-vdW-DF2's lattice (a = 4.805, b = 8.267, c = 8.541 Å), and is 6.9 Å thick, with its lowest 42% of atoms held and Si outermost. In rev-vdW-DF2 it had the lowest surface energy of 26 endings of 9 low-index faces that aren't polar, each in its smallest cell, at chemical potentials midway between those of the film's equilibria with its two neighbouring solids. In rev-vdW-DF2's tests of this slab with Cl, CO and an adatom, a finer k-mesh than the energies' moved an energy of adsorption by up to 0.01 eV (1.1%), a wider cell (where the site was the same) by 0.006 eV (0.5%), and more held layers by 0.04 eV (3.5%), where the percentages are of those energies' mean size. The film is taken to be this form of the crystal, though it may grow in another, or be amorphous.", "method": "Plane-wave PAW DFT in our DFT code. rev-vdW-DF2 made the structures and vibrations, from starts that learned potentials proposed, and r²SCAN+rVV10, optB88-vdW and RPBE are single points on those structures. optB88-vdW is close kin to rev-vdW-DF2, so their agreement shows little. RPBE has no dispersion, so it binds large fragments too weakly, to the slab and to each other. A star marks what is adsorbed. Energies are electronic, with no zero-point energy unless they say so. PET-MAD ran with D3 dispersion. The slab is Ti24Si48, with its lowest 30 atoms held, in a cell of 1.36 nm² by 22.5 Å, with a dipole correction. Its k-mesh is 2×2 shifted for structures and 3×3 for energies, which are extrapolated from a Gaussian smearing of 0.2 eV. Each energy had a search for lower electronic states. rev-vdW-DF2's also tested for a magnet, and the other methods have spin only where it found one. In a bond or a structure the slab's atoms are marked (s) and the layer's (l), and z is from the slab's highest atom under the layer alone. Atoms count as bonded within 1.22 times the sum of their covalent radii plus 0.1 Å, and hollows of different stacking aren't told apart. Wavenumbers are with the slab held still, so by the reduced mass the stretch of a bond to one of its atoms is too low, by up to about half where that atom is much the lighter. The layer is held still too, so the stretch of a heavy atom's bond to one of its light atoms can be several times too low. The layer's copies are spectators, and whatever the equation names is added to them. Every structure has that same count, which stay whole on the slab but are arranged anew, and its energy is taken against the layer alone, as its own search arranged it, which needn't be the lowest way. What is added can squeeze the spectators into the rest of a small cell, which can cost more than on a wide face at this coverage. Only a metal atom that is added, bare or in a complex, may bond to spectators, and not if one of its ligands is their like. Any other bond to one counts as another species, and so as another step. Whether such a layer would form, or last at a process's temperature, isn't tested here.", "the_layer_alone_in_rev-vdW-DF2": {"copies_by_their_bonds": {"Br to 1 Si and 1 Ti": 5, "Br to 1 Si": 4, "Br to 1 Si and 2 Ti": 2, "Br to 2 Si and 1 Ti": 1}, "it_rebuilds_the_face": "It moves atoms of the slab by up to about 1.8 Å."}, "known_errors": ["Against 9 binding energies of H, O and small molecules on Ru, Rh and Ir, derived from measurements, the mean absolute error was 0.33 eV (29% of the mean size) in rev-vdW-DF2, 0.49 (43%) in r²SCAN+rVV10, 0.33 (29%) in optB88-vdW and 0.29 (25%) in RPBE. In rev-vdW-DF2, all of them were too strong. RPBE's error is mostly that of NH₃ and two alkanes, which it binds too weakly or not at all. In rev-vdW-DF2, 7 differences between them of over 0.2 eV (0.61 on average) were 25% off, and 100% had the right sign. So rev-vdW-DF2 missed our pass mark (0.2 eV and 25%, with differences under 50% off and 85% right in sign). Trends between faces are barely tested. No measured case had a halogen, a precursor or a large ligand, or was on Mo or a compound.", "That check is of clean faces. Among spectators only two values were checked, water's binding among O on Ru and CO's barrier to burning among O on Rh (with 0.44 of a layer, against the measured 0.5), and the mean absolute error was 0.18 eV (20% of the mean size) in rev-vdW-DF2, 0.33 (37%) in r²SCAN+rVV10, 0.18 (21%) in optB88-vdW and 0.27 (30%) in RPBE. These are too few for a pass.", "A lower arrangement may exist. A fragment that is no step's reactant has seldom had such a start.", "Of 161 random states and tops on covered faces, a search twice as long from another seed found one lower by over 0.1 eV for 29 (18%), by 1.12 eV at most, and only a higher one for 25. It found one for 1 of the 2 that had none.", "In 14 random cases with no spin in the narrower cells, VASP's r²SCAN+rVV10 gave the saddles' heights over their two ends within 0.008 eV of this program's on average (1.0% of their mean size), and 0.04 eV at worst."], "search": "The learned potential PET-MAD relaxed 124 starts, and then 64 changes to the lowest. Some were set aside, as one of the slab's atoms left its site (14 starts); a spectator rose out of contact with the slab (5 starts); it bonded to a spectator (3 starts); two spectators came within bonding distance (1 start). Another learned potential relaxed the lowest again. DFT relaxed 5 of the proposed structures.", "reaction": "I(g) → I*", "its_energy_eV": {"covered": {"rev-vdW-DF2": -1.8, "r²SCAN+rVV10": -1.68, "optB88-vdW": -1.81, "RPBE": -0.93, "range": "0.88 eV, 57% of their mean size (0.13 eV without RPBE)", "signs": "agree"}, "clean": {"rev-vdW-DF2": -2.46, "r²SCAN+rVV10": -2.45, "optB88-vdW": -2.44, "RPBE": -1.97}}, "rise_from_the_clean_face_eV": {"rev-vdW-DF2": 0.66, "r²SCAN+rVV10": 0.77, "optB88-vdW": 0.63, "RPBE": 1.04, "range": "0.41 eV, 53% of their mean size (0.14 eV without RPBE)", "signs": "agree"}, "in_rev-vdW-DF2": {"bonded": "I to 1 Si", "bonded_on_the_clean_face": "I to 1 Si and 1 Ti", "bonds_to_the_slab_Å": {"I1–Si(s)": [2.52]}, "bader_charge_e": -0.36, "work_function_eV": {"the_layer_alone": 5.2, "with_it": 5.35}, "to_the_nearest_spectators_Å": ["I1–Br(l) 3.47", "I1–Br(l) 3.49", "I1–Br(l) 3.89"], "structure_Å": "I1 0.00 0.00 2.14; Si(s) -0.59 0.10 -0.31; Br(l) -1.35 2.46 0.10; Br(l) 2.35 -2.04 0.57; Br(l) -3.12 -1.87 0.76"}, "doubts": ["Some of these results are doubtful; see the notes after them."], "notes_on_the_results": {"doubts": ["I*, with the layer, moves an atom of the slab by about 2.2 Å, so it doesn't simply lie on the face as that was cut.", "The layer itself may not last. In rev-vdW-DF2 a structure of it in which one of the slab's atoms left its site lay 0.65 eV lower, and was set aside."]}, "run_times": ["a search for a fragment's layers with the learned potential PET-MAD (96 atoms): 2,700 s on 16 vCPUs (AMD EPYC).", "anneals by molecular dynamics, and relaxations with a learned potential, and not DFT (84 atoms): 110 s on one shared H100.", "relaxations with a learned potential, and not DFT, 2 runs (84 to 85 atoms): 2 to 3 s each on one shared H100.", "rev-vdW-DF2 relaxation of a slab in our DFT code, 10 runs (84 to 85 atoms): 55 to 228 s each on 16 vCPUs (AMD EPYC, Intel Xeon).", "rev-vdW-DF2 single point on a slab in our DFT code, with a search for lower electronic states, 3 runs (84 to 85 atoms): 52 to 325 s each on 16 vCPUs (AMD EPYC, Intel Xeon).", "a search for a fragment's poses with the learned potential PET-MAD (73 atoms): 82 s on 16 vCPUs (AMD EPYC).", "a search for a fragment's poses among spectators with the learned potential PET-MAD (85 atoms): 567 s on 16 vCPUs (Intel Xeon).", "r²SCAN+rVV10 single point on a slab in our DFT code, with a search for lower electronic states, 2 runs (84 to 85 atoms): 123 to 177 s each on 16 vCPUs (AMD EPYC).", "optB88-vdW single point on a slab in our DFT code, with a search for lower electronic states, 2 runs (84 to 85 atoms): 56 to 70 s each on 16 vCPUs (AMD EPYC, Intel Xeon).", "RPBE single point on a slab in our DFT code, with a search for lower electronic states, 2 runs (84 to 85 atoms): 43 to 52 s each on 16 vCPUs (AMD EPYC).", "rev-vdW-DF2 force constants of an adsorbate by finite differences in our DFT code (85 atoms): 61 s on 16 vCPUs (AMD EPYC)."]}